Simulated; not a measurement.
{"film": "amorphous In–Ga–Zn oxide (In:Ga:Zn = 1:2:1)", "defect": "one added H", "method": "Plane-wave PAW DFT in VASP 6.6.1, with the potentials In_d, Ga_d_GW, Zn, O and H, at 450 eV, in a periodic amorphous cell of about 72 metal atoms, made self-consistent at the one k-point (¼, ¼, ¼). Each run begins with a rough one in PBEsol, which in a charged cell gives a BRMIX warning, as it starts from neutral atoms. Every run is a single point at a structure that r²SCAN relaxed in our DFT code, in a cell that a learned potential had quenched. A defect's structure is a minimum from a search about one site. It needn't be the lowest there, nor its charge the stable one. The cell has one defect for about 100 O, and a uniform background cancels any charge. Its O are matched to the perfect film's by the least movement, which also names any vacant site, and a distance from the defect is from the nearest of that site and its H. The O K edge is the absorption of X-rays by one O's 1s electron, in the dipole approximation, as the mean of three polarisations. The cell is made self-consistent, without spin, with a whole 1s electron or half of one taken from that O and from the cell, in the meta-GGA r²SCAN or LAK. With that density held, the empty levels are found at four special k-points. A line's energy is its level, plus the cost in total energy of the whole hole in the same functional, plus one constant for each method, which puts crystalline ZnO's highest peak at 537.6 eV, the median of seven published spectra, which span 1.1 eV. Lines are Gaussians, 1 eV wide at half height, and there are no vibrations or excitations of a second electron. Everything is for 528 to 548 eV. The edge is where the cross-section first reaches 0.25 Mb, the mean energy is weighted by it, and a peak is a maximum that stands out by 3% of the highest. An initial-state shift is the depth of r²SCAN's 1s level with no hole, less the mean in the perfect cell. For that, the levels of the half of the atoms that lie furthest from the defect are aligned with the perfect cell's. The O is the hydroxyl's, or at a vacancy the one within 4 Å whose level the vacancy changes most, up or down. It's compared with the O at the same site of the perfect film. A film's spectrum would be the mean over all its O. The initial-state shifts aren't corrected for the charged defect's periodic images or background. In, Ga and Zn count as bonded to O within 2.65, 2.35 and 2.5 Å, and to H within 2.45, 2.2 and 2.25, and H to O within 1.3.", "film's_making": "The film is modelled by 8 cubic, periodic and stoichiometric cells of 171 atoms, with no surface and no hydrogen of their own. A learned potential cooled each from a melt, at 10 K/ps from 1,900 to 700 K, at no pressure. r²SCAN relaxed the cells to zero pressure, though a cube keeps a shear stress of about 1 GPa, and aged them: it put a vacancy (neutral, and +2) or a proton at each O, or a hydride beside each metal atom, relaxed, undid that and relaxed again, and kept any form that was over 0.04 eV lower with no O–O or metal–metal bond. A wider search can still find lower ones. A sputtered or ALD film isn't made so, and its structure may differ.", "known_errors": "At three sites in r²SCAN with a whole hole, a 3×3×3 mesh in place of the four k-points changed the cross-section by 1% on average, and moved the edge and peaks by at most 0.1 eV, though a faint peak can come or go. No larger cell was tried, and no second code has repeated a spectrum.", "lab_check": "Six measured peaks of crystalline β-Ga₂O₃, In₂O₃ and Mg(OH)₂ were compared with our nearest ones. On the scale that we had fixed beforehand, from the highest peaks of ZnO and MgO, r²SCAN's with a whole hole were 1.0 eV off on average, or 30% of the peaks' spacing, which misses our bar of 15%. That matched different peaks of MgO, so after seeing the spectra we set the scale here on ZnO alone. On it the miss is 0.5 eV (15%) with a whole hole in either functional, which is no fresh test. Half a hole does as well on the oxides, but gives no separate first peak in the hydroxide. The heights weren't checked, and we found no measured spectrum of a film like these or of a defect.", "series": "O K edges: added H atoms in amorphous In–Ga–Zn oxide (In:Ga:Zn = 1:2:1)", "cell": {"name": "cell 5, site 157", "atoms_with_no_defect": "In18 Ga36 Zn18 O99", "side_Å": 13.03, "film's_density_g/cm³": 5.66}, "charge": "+1", "hydrogen_is": "a hydroxyl", "atoms_within_4_Å_of_the_defect_or_described_below,_by_their_numbers_in_this_cell,_xyz_in_Å": "H 171: 0.00 0.00 0.00; O 157: -0.59 -0.55 0.56; O 167: 0.58 0.56 -1.60; Zn 68: -2.06 0.89 0.71; Ga 33: -1.06 -0.27 -2.11; O 154: 2.11 0.25 1.37; In 2: 0.51 -0.55 2.47; In 7: 2.53 -0.28 -0.58; O 132: -2.30 0.81 -1.20; In 13: -0.05 -2.73 -0.04; O 149: 1.98 -2.25 -0.29; O 103: -0.72 -2.09 -2.07; O 145: -1.49 2.65 1.25; Ga 24: 0.44 2.14 -2.58; O 74: 0.09 1.45 3.08; O 147: 0.59 -2.66 2.09; Zn 58: 0.37 2.97 1.91; O 166: -3.35 -0.08 1.70; O 118: 3.23 1.59 -1.50", "O": "atom 157", "is": "a hydroxyl's O", "neighbours_(and_how_many_O_each_metal_has)": "Zn at 2.06 Å (4 O), In at 2.20 Å (6 O), In at 2.32 Å (6 O); H at 0.983 Å", "from_the_defect_Å": 0.98, "in_the_perfect_film": "Zn at 1.99 Å (4 O), In at 2.16 Å (6 O), Ga at 2.18 Å (5 O), In at 2.23 Å (6 O)", "moved_from_there_Å": 0.27, "initial-state_shift_in_r²SCAN_eV": 1.02, "of_which_the_change_from_the_perfect_film_eV": 1.4, "absorption_in_the_perfect_film": {"cross-section_in_Mb_at_every_0.5_eV_from_528_eV": {"r²SCAN, whole hole": "0.00 0.00 0.00 0.00 0.00 0.01 0.05 0.17 0.39 0.65 0.87 0.98 1.01 0.93 0.82 0.80 0.76 0.70 0.68 0.70 0.75 0.76 0.72 0.66 0.66 0.61 0.49 0.40 0.34 0.29 0.26 0.25 0.25 0.26 0.27 0.29 0.30 0.32 0.34 0.35 0.34", "r²SCAN, half a hole": "0.00 0.00 0.00 0.00 0.01 0.04 0.10 0.21 0.35 0.54 0.74 0.94 1.11 1.07 0.94 0.90 0.86 0.84 0.83 0.84 0.88 0.93 0.90 0.92 0.94 0.79 0.66 0.58 0.47 0.38 0.33 0.31 0.30 0.31 0.31 0.33 0.35 0.37 0.38 0.37 0.36", "LAK, whole hole": "0.00 0.00 0.00 0.00 0.00 0.01 0.06 0.19 0.41 0.64 0.82 0.91 1.00 0.95 0.83 0.81 0.72 0.65 0.65 0.67 0.71 0.73 0.69 0.63 0.62 0.56 0.47 0.40 0.34 0.30 0.27 0.25 0.25 0.25 0.27 0.29 0.30 0.32 0.33 0.34 0.34"}, "peaks_in_eV_(and_Mb)": {"r²SCAN, whole hole": "533.9 (1.01), 538.3 (0.76)", "r²SCAN, half a hole": "534.1 (1.12), 538.5 (0.93), 539.8 (0.96)", "LAK, whole hole": "534.1 (1.01), 538.4 (0.73)"}, "edge_eV": {"r²SCAN, whole hole": 531.7, "r²SCAN, half a hole": 531.66, "LAK, whole hole": 531.65}, "mean_energy_eV": {"r²SCAN, whole hole": 538.12, "r²SCAN, half a hole": 538.37, "LAK, whole hole": 538.11}}, "absorption_with_the_defect": {"cross-section_in_Mb_at_every_0.5_eV_from_528_eV": {"r²SCAN, whole hole": "0.00 0.00 0.00 0.00 0.00 0.00 0.00 0.00 0.01 0.03 0.07 0.15 0.30 0.55 0.84 1.06 1.28 1.30 1.13 1.05 1.11 1.16 1.12 1.03 0.96 0.91 0.77 0.57 0.45 0.40 0.34 0.28 0.25 0.23 0.23 0.24 0.24 0.26 0.26 0.26 0.28", "r²SCAN, half a hole": "0.00 0.00 0.00 0.00 0.00 0.00 0.00 0.00 0.01 0.04 0.09 0.16 0.25 0.40 0.60 0.80 0.94 0.96 0.94 0.97 0.99 1.06 1.22 1.32 1.39 1.48 1.32 0.95 0.77 0.65 0.52 0.45 0.38 0.34 0.31 0.30 0.31 0.30 0.29 0.31 0.32", "LAK, whole hole": "0.00 0.00 0.00 0.00 0.00 0.00 0.00 0.00 0.01 0.03 0.06 0.13 0.26 0.50 0.80 1.04 1.29 1.34 1.15 1.09 1.12 1.13 1.08 0.96 0.88 0.86 0.77 0.60 0.46 0.40 0.35 0.29 0.25 0.23 0.23 0.24 0.25 0.26 0.26 0.26 0.28"}, "peaks_in_eV_(and_Mb)": {"r²SCAN, whole hole": "536.3 (1.33), 538.5 (1.16)", "r²SCAN, half a hole": "540.5 (1.48)", "LAK, whole hole": "536.3 (1.37), 538.4 (1.13)"}, "edge_eV": {"r²SCAN, whole hole": 533.86, "r²SCAN, half a hole": 533.98, "LAK, whole hole": 533.97}, "mean_energy_eV": {"r²SCAN, whole hole": 539.04, "r²SCAN, half a hole": 539.78, "LAK, whole hole": 539.08}}, "change_from_the_perfect_film_eV": {"edge": {"r²SCAN, whole hole": 2.16, "r²SCAN, half a hole": 2.32, "LAK, whole hole": 2.32}, "mean energy": {"r²SCAN, whole hole": 0.92, "r²SCAN, half a hole": 1.41, "LAK, whole hole": 0.97}}, "run_times": ["r²SCAN ground state, with core levels and field gradients, in VASP, 2 runs (171 to 172 atoms): 551 to 1,320 s each on 16 vCPUs (AMD EPYC).", "r²SCAN single point with a core hole, and its absorption at that density, in VASP, 2 runs (171 to 172 atoms): 1,548 to 2,916 s each on 16 vCPUs (AMD EPYC).", "r²SCAN single point with half a core hole, and its absorption at that density, in VASP, 2 runs (171 to 172 atoms): 1,655 to 2,436 s each on 16 vCPUs (Intel Xeon).", "LAK single point with a core hole, and its absorption at that density, in VASP, 2 runs (171 to 172 atoms): 2,504 to 3,066 s each on 16 vCPUs (AMD EPYC).", "LAK ground state, with core levels and field gradients, in VASP, 2 runs (171 to 172 atoms): 712 to 1,317 s each on 16 vCPUs (AMD EPYC, Intel Xeon)."]}